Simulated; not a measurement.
{"formula": "LaFeN3", "space_group": "C2/m", "property": "magnetic ground state among collinear orders", "method": {"name": "r²SCAN", "program": "dft", "known_error": "On insulators without a U in our tests, it told rightly whether a magnet has a net moment or is an antiferromagnet in 124 of 135, missed measured ordered moments by 0.4 μB on average, and gave an order to 9 of 22 that really have none. Its competing phases and elements may have used any of our builds. Put on one zero, their energies agreed within 0.13 meV per atom in nine of ten, but about one magnetic run in fifty ended in another state."}, "notes": ["The moments are spins alone, and a site's is that within a sphere whose radius is about 0.4 of its atom's shortest bond.", "A label such as N1 counts that element's sites, in the structure's order."], "caution": "Some of these results are doubtful; see the notes after them.", "values": {"magnetic_order": "antiferromagnetic", "kind_of_order_is_decided_in_this_method": true, "net_moment_μB_per_formula_unit": 0.0, "site_moments_μB": {"Fe": [1.79, -1.79], "N1": [0.14, -0.14], "N3": [0.08, -0.08]}, "list_of_orders": [{"order": "the ground state's order (spins opposed in all of the Fe–Fe pairs at 2.27 Å, all at 4.01 Å, all at 5.41 Å and half at 5.82 Å)", "energy_meV_per_magnetic_atom": -196}, {"order": "spins opposed in all of the Fe–Fe pairs at 2.27 Å, none at 4.01 Å, all at 5.41 Å and all at 5.82 Å", "energy_meV_per_magnetic_atom": -183}, {"order": "spins opposed in all of the Fe–Fe pairs at 2.27 Å, all at 4.01 Å, none at 5.41 Å and half at 5.82 Å", "energy_meV_per_magnetic_atom": -183}, {"order": "spins opposed in all of the Fe–Fe pairs at 2.27 Å, none at 4.01 Å, all at 5.41 Å and none at 5.82 Å", "energy_meV_per_magnetic_atom": -182}, {"order": "parallel spins (1.2 μB on Fe)", "energy_meV_per_magnetic_atom": 0}]}, "structure": {"cell": {"a": 10.929, "b": 4.007, "c": 7.457, "beta": 102.24}, "sites": [["La", "4i", 0.1747, 0, 0.2867], ["Fe", "4i", 0.4592, 0, 0.3449], ["N", "4i", 0.3491, 0, 0.9558], ["N", "4i", 0.3709, 0, 0.5324], ["N", "4i", 0.3938, 0, 0.116]], "relaxed_in": "r²SCAN", "starting_structure": "a calculated one from the Alexandria database"}, "ground_state": {"method": "r²SCAN", "program": "dft", "energy_above_hull_meV_per_atom": 203}, "notes_on_the_results": {"notes": ["By their coarse meshes of k-points, the list's energies can be several meV off.", "Another structure of this formula, one built by analogy with a form of LaMnN₃, in space group C2/m too but with its atoms arranged differently, lies 38 meV per atom below the crystal.", "Spins are opposed in all of the Fe–Fe pairs at 2.30 Å.", "This is the lowest state found from 20 collinear starts. The list's distances and energies, per Fe, are from rougher runs with fewer k-points, on the structure to which parallel spins first relaxed. With the two compared states relaxed and with the full k-points, this state lies 193 meV per Fe below parallel spins. The list leaves out further states, from −175 up.", "Parallel spins gain 12.6 meV per Fe by a distortion that changes the crystal's symmetry, to which an opposed order led, and the comparison allows for that.", "Without a U, the gap in r²SCAN of a compound with moments on an open d shell can be several times too narrow."]}}